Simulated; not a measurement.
{"formula": "Bi2O3", "space_group": "P-42_1c", "property": "large polarons", "method": {"name": "r²SCAN, by Fröhlich's model and Feynman's solution of it, from the band masses, the Born charges and the vibrations at Γ", "program": "dft", "known_error": "In our tests on six simple semiconductors and halides, the electrons' coupling lay within 20% of the value that follows from measurements in five (listed by Devreese, arXiv:cond-mat/0004497) and was half of it in CuCl (whose measured phonon we took from memory), and holes, edges of d or f bands and compounds of Pb, Bi or Po weren't tested."}, "notes": ["Spin–orbit coupling is left out. Where an edge is made of the levels of Bi, other than s levels, it can change that carrier's mass severalfold, and the other values change with the mass.", "Masses are in electron masses, at the polar phonons' energy from each band edge, and α is the Fröhlich coupling. The model leaves out short-range forces, which can trap a carrier whatever its α.", "The remaining notes are on the crystal's structure and ground state.", "A real form can lie above another if it is made at high pressure or temperature. DFT can also misrank two forms, as r²SCAN puts rutile above anatase, and hcp Co above bcc.", "With spin–orbit coupling a gap in r²SCAN is usually too narrow, so it needn't be nearer the real one than the gap without."], "values": {"electron_frohlich_coupling": 1.56, "electron_polaron_binding_meV": 72, "electron_polaron_mass_m_e": 0.48, "hole_frohlich_coupling": 5.56, "hole_polaron_binding_meV": null, "hole_polaron_mass_m_e": null, "mean_longitudinal_polar_phonon_meV": 45}, "structure": {"cell": {"a": 7.853, "c": 5.633}, "sites": [["Bi", "8e", 0.0272, 0.2586, 0.2427], ["O", "4d", 0, 0.5, 0.4013], ["O", "8e", 0.1789, 0.2114, 0.5474]], "relaxed_in": "r²SCAN", "starting_structure": "a measured one from the Crystallography Open Database"}, "ground_state": {"method": "r²SCAN", "program": "dft", "energy_above_hull_meV_per_atom": 8, "magnetic_order": "none"}, "notes_on_the_results": {"notes": ["ε∞ is 5.72 and ε₀ is 33.8, and 1/ε∞ − 1/ε₀, as a mean over directions, is 0.144. The longitudinal polar modes that screen most lie between 13 and 80 meV. One mean stands for them only roughly.", "Electrons, at Γ: the conductivity mass is 0.36, and α uses ⟨√m⟩² = 0.35. Summed over the polar modes, α is 1.56, and with a mean phonon of 45 meV the length √(ħ/2mω) is 15.5 Å. The polaron is bound by 71.8 meV, and its mass is 0.48.", "Holes, at Γ: the conductivity mass is 4.7, and α uses ⟨√m⟩² = 4.5, over 2 bands. Summed over the polar modes, α is 5.56, and with a mean phonon of 45 meV the length √(ħ/2mω) is 4.3 Å. The polaron is bound by 277 meV, and its mass is 25. The bands' mixing, which is left out, would make the polaron heavier. By direction and band, the masses run from about 1.8 to 12 or more, so one mass stands for them only roughly. The polaron's binding and mass count as no value, since so strongly coupled a carrier may well trap itself and hop, which a large polaron's model doesn't describe. Many carriers would lie further from the edge than the band was followed, so the conductivity mass and the polaron's mass are rough.", "Each band within 0.12 eV of an edge is calculated out to 0.4 Å⁻¹ from it, and interpolated smoothly between the calculated directions. The conductivity mass is from the carriers' mean squared speed in those bands, by Boltzmann's weights. Their kT is set to two fifths of the phonons' energy, so that a parabolic band's current would be carried at that energy.", "For the coupling and the range of masses, a band is taken as a parabola in each direction, which understates α and the polaron's mass where it flattens further out. Where it doesn't reach the phonons' energy, the parabola is fitted where it comes nearest to that, and is rough. In the coupling, a split-off band counts by its Boltzmann factor at 300 K, or is left out if it's over 0.04 eV away and flat in some direction. A polaron's mass is the conductivity mass times the factor that Feynman's whole solution gives for the ellipsoid that best fits its band.", "The remaining notes are on the crystal's structure and ground state.", "The crystal lies 8 meV per atom above another structure of this formula, a measured one (COD 1526458) in space group P2_1/c.", "Without spin–orbit coupling, a wide gap in r²SCAN of an oxide of Bi is typically within about 10% of the measured edge of absorption."]}, "run_times": {"this_property": ["r²SCAN DFPT Γ-point phonons, permittivity and Born charges with their ground state (20 atoms, 48 k-points, 288-point k-mesh for the field's response in a reduced basis): 5.4 min on 16 vCPUs (AMD EPYC).", "r²SCAN single point with band energies (20 atoms, 24 k-points, bands at 49 k-points): 11 s on 16 vCPUs (AMD EPYC).", "Together these used 90 vCPU-minutes."]}}